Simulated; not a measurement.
{"formula": "CsKMo3O10", "space_group": "P-1", "property": "surface energy and band edges", "of": {"face": "(0 0 1)", "termination": "O, with Cs at 0.44 Å beneath it as cut"}, "method": {"name": "r²SCAN on a slab, with HSE06 for the band edges that are marked so", "program": "dft", "known_error": "In our tests on ten faces, ionisation energies were on average 0.4 eV off in HSE06 and 0.8 in r²SCAN, and up to 1.1 and 1.7 too low (MgO), and seven faces' affinities 0.3 and 0.4 eV off on average, and up to 0.9 and 1.2; the surface energy is untested."}, "notes": ["The cut breaks 12.1 Cs–O (3.10 to 3.56 Å) and 6.0 K–O (2.96 to 3.22 Å) bonds per nm², for the two new faces together.", "The slab is bare and stoichiometric. A learned potential (PET-OMat) chose its cut and starting positions, from which r²SCAN relaxed it, with its middle held. A reconstruction may have been missed.", "The remaining notes are on the crystal's structure and ground state.", "In a wide-gap oxide of Ti, V, Nb, Ta, Mo or W, the gap in r²SCAN is typically 0 to 15% below the measured edge of absorption, by our tests."], "values": {"surface_energy_J_per_m2": 0.16, "ionisation_energy_eV": 6.84, "electron_affinity_eV": 3.13, "ionisation_energy_hse06_eV": 7.61, "electron_affinity_hse06_eV": 2.83, "gap_at_face_eV": 3.71, "tensile_surface_stress_averaged_over_directions_N_per_m": 0.1, "outer_atoms_move_out_from_slab_middle_A": {"O": -0.08}}, "structure": {"cell": {"a": 8.251, "b": 8.356, "c": 8.532, "alpha": 64.23, "beta": 86.19, "gamma": 74.15}, "sites": [["Cs", "2i", 0.1895, 0.2676, 0.4143], ["K", "2i", 0.3443, 0.526, 0.7756], ["Mo", "2i", 0.0509, 0.1988, 0.9623], ["Mo", "2i", 0.2723, 0.8342, 0.3072], ["Mo", "2i", 0.4656, 0.9317, 0.8574], ["O", "2i", 0.0857, 0.3769, 0.774], ["O", "2i", 0.0954, 0.8981, 0.1299], ["O", "2i", 0.0997, 0.6933, 0.9421], ["O", "2i", 0.1491, 0.8517, 0.4715], ["O", "2i", 0.2389, 0.1246, 0.1115], ["O", "2i", 0.2506, 0.0317, 0.814], ["O", "2i", 0.3442, 0.6, 0.372], ["O", "2i", 0.4536, 0.9065, 0.3594], ["O", "2i", 0.4805, 0.843, 0.0964], ["O", "2i", 0.491, 0.269, 0.1692]], "relaxed_in": "r²SCAN", "starting_structure": "a measured one from the Crystallography Open Database", "slab": {"atoms": 90, "thickness_A": 23.0, "surface_cell": {"a": 8.25, "b": 8.36, "gamma": 74.1}}}, "ground_state": {"method": "r²SCAN", "program": "dft", "energy_above_hull_meV_per_atom": 0, "magnetic_order": "none"}, "run_times": {"this_property": ["The learned potential PET-OMat, first guess at the structure, which DFT may not use (30 atoms): 12 s on 4 vCPUs (Intel Xeon).", "The learned potential PET-OMat, screening and relaxations of candidate slabs, 4 runs: from 4.0 min (at most 128 atoms, 1 face) to 21 min (at most 128 atoms, 16 faces) on 16 vCPUs, summing to 39 min.", "r²SCAN relaxation in a fixed cell, 8 runs (4 k-points, cell with vacuum): from 28 s (60 atoms, 8 steps) to 64 s (60 atoms, 10 steps) on 16 vCPUs, summing to 5.7 min.", "r²SCAN single point, 15 runs: from 9 s (30 atoms, 36 k-points) to 77 s (90 atoms, 9 k-points, cell with vacuum) on 16 vCPUs, summing to 6.4 min.", "r²SCAN single point with band energies, 5 runs: from 12 s (30 atoms, 18 k-points, bands at 1 k-point) to 87 s (90 atoms, 9 k-points, bands at 20 k-points, cell with vacuum) on 16 vCPUs, summing to 5.5 min.", "r²SCAN single point with band energies (30 atoms, 12 k-points, bands at 1 k-point): 12 s on 4 vCPUs (AMD EPYC).", "HSE06 single point with band energies (30 atoms, 12 k-points, bands at 3 k-points): 60 s on 16 vCPUs (Intel Xeon).", "HSE06 single point, 4 runs (60 atoms, 4 k-points, cell with vacuum): 66 s to 3.0 min each on 16 vCPUs, summing to 6.7 min.", "Together these used 17 vCPU-hours.", "These runs were for 4 cuts of its faces together."]}}